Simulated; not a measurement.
{"formula": "Rb3HgF6", "space_group": "P2_1/c", "property": "band gap", "method": {"name": "HSE06, without phonons or spin–orbit coupling, but for the values that name the coupling", "program": "dft", "known_error": "We have no test on such magnets, and in our tests on 44 magnetic insulators of 3d metals HSE06 missed the measured gap by 0.7 eV on average."}, "notes": ["Whether the gap is direct is judged in the zone of the magnetic cell, which is twice as large as the crystal's primitive cell and folds its bands.", "That is with the moments along c, and is only an estimate, since a magnet's band edges may be other states in the two methods.", "The remaining notes are on the crystal's structure and ground state.", "r²SCAN can choose the wrong magnetic order, or give one to a crystal that really has none."], "caution": "The crystal's structure or ground state is in some doubt; see the notes after the results.", "values": {"band_gap_eV": 1.56, "gap_type": "direct", "least_direct_gap_eV": 1.56, "band_gap_with_spin_orbit_eV": 1.58, "sizes_of_the_largest_moments_within_atomic_spheres_μB": {"Hg": 0.36, "F": 0.17}}, "structure": {"cell": {"a": 6.556, "b": 6.898, "c": 11.149, "beta": 125.24}, "sites": [["Rb", "2a", 0, 0, 0], ["Rb", "4e", 0.2231, 0.0535, 0.7474], ["Hg", "2d", 0.5, 0, 0.5], ["F", "4e", 0.2046, 0.1779, 0.462], ["F", "4e", 0.2304, 0.7322, 0.4195], ["F", "4e", 0.3966, 0.0562, 0.2875]], "relaxed_in": "r²SCAN", "starting_structure": "a calculated one from the Alexandria database"}, "ground_state": {"method": "r²SCAN", "program": "dft", "energy_above_hull_meV_per_atom": 0, "band_gap_eV": 0.38, "band_gap_with_spin_orbit_eV": 0.4, "magnetic_order": "antiferromagnetic", "kind_of_order_is_decided_in_this_method": false}, "notes_on_the_results": {"notes": ["The gap with spin–orbit coupling is HSE06's, plus the 0.02 eV that the coupling adds to the gap in r²SCAN on this structure.", "The coupling changes the ground state's gap by at most a third, and on average narrows its direct gaps by under a third of the least one, so the bands are taken not to be inverted by it.", "The remaining notes are on the crystal's structure and ground state.", "The magnetic order is undecided, since the lowest states are too close to rank with confidence.", "The gap depends on the order: in r²SCAN and on the same k-points, another state, with a net moment of 1.0 μB per formula unit, has a gap that is 0.13 eV narrower.", "The ground state's band edges weren't searched for again with spin–orbit coupling, so its gap with that may be too wide."]}, "run_times": {"this_property": ["HSE06 single point with band energies (40 atoms, 12 k-points, bands at 7 k-points, spin-polarised): 1.9 min on 32 vCPUs (Intel Xeon)."]}}